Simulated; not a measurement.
{"formula": "Y2IrGe2", "space_group": "C2/m", "property": "electric field gradients and quadrupole couplings", "method": {"name": "r²SCAN", "program": "dft", "known_error": "These runs use's own PAW data, which differ from the ground state's."}, "notes": ["The gradients are for atoms at rest. Vzz is the tensor's principal value of largest size. A coupling is the size of eQVzz/h, for the isotope's tabulated quadrupole moment Q (Stone, IAEA, INDC(NDS)-0833, 2021). A site's number counts its element's sites in the structure's order.", "Spin–orbit coupling is left out, which can move the gradients at and beside Ir. In our tests it moved some heavy elements' by next to nothing, and Bi's in Bi₂Se₃ by over half."], "caution": "Some of these results are doubtful; see the notes after them.", "structure": {"cell": {"a": 10.506, "b": 4.291, "c": 10.315, "beta": 116.96}, "sites": [["Y", "4i", 0.0103, 0, 0.3315], ["Y", "4i", 0.1904, 0, 0.118], ["Ir", "4i", 0.2707, 0, 0.665], ["Ge", "4i", 0.3505, 0, 0.4462], ["Ge", "4i", 0.482, 0, 0.1156]], "relaxed_in": "r²SCAN", "starting_structure": "a calculated one, made by putting other elements into a structure from the Materials Project or the Crystallography Open Database and relaxing it with the learned potential PET-OMat"}, "values": {"sites": {"Y1": {"Vzz_1e21_V_per_m2": -5.82, "asymmetry": 0.24}, "Y2": {"Vzz_1e21_V_per_m2": 3.3, "asymmetry": 0.46}, "Ir": {"Vzz_1e21_V_per_m2": 22.8, "asymmetry": 0.35, "Vzz_axis": "towards a neighbouring Ge", "isotope": "191Ir", "quadrupole_coupling_size_MHz": 450, "highest_NQR_line_MHz": 230}, "Ge1": {"Vzz_1e21_V_per_m2": 11.2, "asymmetry": 0.65, "isotope": "73Ge", "quadrupole_coupling_size_MHz": 52.9, "highest_NQR_line_MHz": 8.51}, "Ge2": {"Vzz_1e21_V_per_m2": 9.08, "asymmetry": 0.0, "isotope": "73Ge", "quadrupole_coupling_size_MHz": 43.0, "highest_NQR_line_MHz": 7.17}}}, "ground_state": {"method": "r²SCAN", "program": "dft", "energy_above_hull_meV_per_atom": 0, "magnetic_order": "none"}, "notes_on_the_results": {"notes": ["By Löwdin's projections in the DFT code, Ir's d orbitals hold 8.09 electrons, and dxy + dx²−y² − (dxz + dyz)/2 − dz² is −0.03, with z along the axis of Vzz. These counts move charge from anions to cations, so they compare only between sites with like neighbours, and to about 0.03 electron. A positive imbalance makes Vzz more positive, but uneven p orbitals, which aren't counted, often outweigh it.", "The gradient at Ir is less sure than the known error says.", "At Y1, Y2, Ge1 and Ge2, a coarser mesh of k-points may change the gradient by up to a quarter, or by 0.04 × 10²¹ V/m² where it is small."]}, "run_times": {"this_property": ["r²SCAN single point with electric field gradients (10 atoms, 2,304 k-points): 90 s on 16 vCPUs (Intel Xeon).", "r²SCAN single point with electric field gradients on a coarser k-mesh as a check (10 atoms, 960 k-points): 2.3 min on 4 vCPUs (Intel Xeon).", "r²SCAN single point (10 atoms, 480 k-points): 18 s on 16 vCPUs (AMD EPYC).", "Together these used 38 vCPU-minutes."]}}